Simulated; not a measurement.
{"formula": "La4Ge3S12", "space_group": "R3c", "property": "elastic stiffness", "method": {"name": "r²SCAN, from the stresses under strains of about 1% with the atoms relaxed, at 0 K", "program": "dft", "known_error": "In our tests of r²SCAN on semiconductors and insulators without moments, the bulk modulus was typically 6% from the measured one (167 crystals), and the shear modulus 4%, mostly too high (57)."}, "notes": ["The constants are the independent ones, in Voigt's notation, with x along a and y in the plane of a and b.", "The first three moduli are a polycrystal's, as Hill's means of Reuss's and Voigt's bounds, and they give the sound speeds and the Debye temperature. The hydrostatic bulk modulus is a single crystal's, in the limit of zero pressure. The minimum conductivity is Cahill's estimate of what vibrations alone would carry in the same solid fully disordered, at high temperature, and isn't the crystal's.", "An elastically stable crystal can still have unstable vibrations.", "The remaining notes are on the crystal's structure and ground state.", "The gap in r²SCAN is typically 20 to 30% too narrow, by our tests."], "values": {"bulk_modulus_GPa": 52.4, "shear_modulus_GPa": 20.6, "young_modulus_GPa": 54.6, "poisson_ratio": 0.33, "elastically_stable": true, "elastic_constants_GPa": {"C11": 75.3, "C12": 43.3, "C13": 35.3, "C33": 94.5, "C44": 23.2, "C14": 2.5}, "density_g_per_cm3": 4.26, "hydrostatic_bulk_modulus_GPa": 52.3, "bulk_modulus_bounds_GPa": [52.3, 52.5], "shear_modulus_bounds_GPa": [20.0, 21.2], "universal_anisotropy_index": 0.32, "bulk_over_shear_modulus": 2.55, "young_moduli_along_x_y_z_GPa": [46.9, 46.9, 73.5], "linear_compressibilities_along_x_y_z_per_TPa": [6.79, 6.79, 5.51], "longitudinal_sound_speed_km_per_s": 4.33, "transverse_sound_speed_km_per_s": 2.2, "mean_sound_speed_km_per_s": 2.46, "debye_temperature_K": 255, "minimum_lattice_thermal_conductivity_W_per_m_K": 0.59}, "measured": ["Measured: density 4.36 g/cm³ (rhombohedral, hexagonal axes, calculated from X-ray cell).", "Measured: density 4.372 g/cm³ (rhombohedral, single crystal, 200 K, X-ray density)."], "structure": {"cell": {"a": 19.599, "c": 8.142}, "sites": [["La", "6a", 0, 0, 0], ["La", "18b", 0.0032, 0.2311, 0.2056], ["Ge", "18b", 0.1462, 0.4667, 0.3222], ["S", "18b", 0.0633, 0.3946, 0.5182], ["S", "18b", 0.0857, 0.2011, 0.501], ["S", "18b", 0.1242, 0.0606, 0.7506], ["S", "18b", 0.1539, 0.3794, 0.1645]], "relaxed_in": "r²SCAN", "starting_structure": "a calculated one from the Materials Project"}, "ground_state": {"method": "r²SCAN", "program": "dft", "energy_above_hull_meV_per_atom": 0, "magnetic_order": "none"}, "run_times": {"this_property": ["r²SCAN relaxation in a fixed cell for the elastic constants, 5 runs (38 atoms, 28 k-points): from 41 s (3 steps) to 2.2 min (6 steps) on 16 vCPUs (AMD EPYC), summing to 7.5 min."]}}